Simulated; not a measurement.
{"subject": "A step of wet etching: the Ti–O bond of TiF₃–OSi(OH)₃, attacked in water by F⁻, with 3 further water molecules", "context": "The cluster is a free molecule that stands for one site of a silicate of Ti, with no lattice to hold it. A metal starts with at most four neighbours here, fewer than it has in many solids, and so may react far more easily than its film. Its levels include its uptake of water, which is taken to be fast, so they aren't like for like with a nonmetal's. It can take up only the case's own few waters, which it shares with any second metal, so it may still have too few. The etchant is met in ammonium fluoride and buffered HF. Clusters and etchants are crossed systematically, so this needn't be a workable etch, and one step's rate isn't a film's etch rate.", "cluster_smiles": "O[Si](O)(O)[O:2][Ti:1]([F])([F])[F]", "etchant_smiles": "[F-:3]", "numbered_atoms": "1 is the centre, 2 leaves it, and 3 or an atom like it attacks. Protons on N, O, S and halogens are free to move, so the names are of the starting forms.", "total_charge": -1, "method": {"search": "A learned potential (OrbMol-v2), with a correction for the solvent that we fitted to DFT, searched at random for the complexes, intermediates and saddles, with protons passing directly or by way of the other molecules. It kept only paths on which the named etchant breaks the named bond, though a water may bind the centre too, and which leave the cluster's other bonds whole. So an attack by another of the molecules, on another bond or on a capping group may be faster. It also left out structures with a further bridge to a metal, which can be much lower. Most of that search ran on a quicker network that we taught to copy the potential, which then refined the lowest. A second search tried more of the waters on each metal, and other ways of sharing them and their protons, at the minima and saddles of the likelier paths, and a third did so again at those that then seemed to decide the barrier. DFT converged those that seemed clearly lower, and ωB97M-V chose among them. B3LYP-D4 binds each of a metal's ligands about 10 kJ/mol more weakly than ωB97M-V. That, and its liking for H₃O⁺, were then allowed for in choosing those forms, the paths and the side wells. All structures are closed shells, so no path by way of radicals, or of the solid's own electrons and holes, was searched.", "structures_and_vibrations": "B3LYP-D4 in PySCF, in a C-PCM continuum of water with SMD's radii (but at least 2 Å for metals), then converged the lowest candidates, followed each saddle downhill to both its ends by relaxations in short steps, and gave the vibrations, by differences of its forces. Its basis is def2-SVP on H to F, and def2-TZVP on heavier atoms without the main groups' f functions, with diffuse functions on N, chalcogens and halogens. Every structure, vibration and energy here is from DFT or beyond. ", "energies": "Final energies are single points by PySCF, in the def2-TZVPD basis with density fitting, in SMD's continuum of water at 25 °C, with SMD18's radii for Br and I and at least 2 Å for each metal. Elements past Kr have def2's scalar-relativistic core potentials, and there is no other relativity, no spin–orbit coupling and no counterpoise correction. The second continuum is C-PCM, with 1.2 times the van der Waals radii (1.32 Å for H, and at least 2.4 Å for metals) and no surface tensions. The values in a vacuum are on the same structures. There most ions with two or more negative charges don't bind their last electrons, which only the basis holds in. CCSD(T) is a composite estimate of its basis limit in a vacuum, with ωB97M-V's solvation energy added: Hartree–Fock in quadruple zeta, MP2's correlation extrapolated from triple and quadruple zeta (both by PySCF), and Psi4's DLPNO-CCSD(T) less its local MP2 in triple zeta, with its normal cut-offs, but for a tight one on pairs and looser ones on triples. The bases are jun-cc-pV(n+d)Z for H, B to F and Al to Cl, cc-pwCVnZ for the d block, and aug-cc-pwCVnZ less its highest diffuse shell for the heavier p block, with core potentials from Cu on. The d block's outer cores and the heavier p block's d shells are correlated, and other cores are frozen. On 14 small reactions of ours, the local approximation was 0.014 eV (0.6% of their mean size) from canonical CCSD(T) on average, and at most 0.04 eV (3%), and bound every complex a little too weakly. ωB97M-V was repeated in def2-QZVPPD, as a check of the basis. Psi4 repeated ωB97M-V as a second code, with PCMSolver's IEF-PCM on the same spheres, in the median of five tilings. It began from PySCF's orbitals in a small basis, and took from PySCF SMD's surface tensions and any core potentials' integrals.", "charges_and_bond_orders": "Charges, Wiberg's bond orders (both in intrinsic atomic orbitals) and frontier levels are ωB97M-V's in SMD. Atoms are numbered by their lines in that point's own structure, and angles are in degrees.", "free_energies": "A free energy adds to each method's energy the zero-point and thermal terms of a rigid rotor and harmonic oscillator, with Grimme's free-rotor entropy for soft modes, at 1 mol/L. Each state is the lowest arrangement that was found for it, with no symmetry number or entropy of conformers, so values are for one bond. Changes of conformer and of hydrogen bonds, the moves of protons away from an intermediate's centre or within the reactants' and products' complexes, and a metal's uptake of water are all taken to be fast.", "barriers_and_rates": "The barrier is the largest rise in free energy along the path, from the separate reactants, their complex, or any intermediate that is reached before that rise's top. B3LYP-D4, with estimated thermal terms, judges which minima off the path are so reached. But where such a minimum seemed deep enough to raise the barrier, and its way in lay within about 30 kJ/mol of that top, ωB97M-V at 25 °C settles it for all methods. Every method's barrier is along the path that is lowest by ωB97M-V, which needn't be its own lowest. Rates are Eyring's, with no tunnelling or recrossing. The continuum is that of pure water at 25 °C at every temperature, which is a rough stand-in for a hot or concentrated bath, and its own entropy is counted in the energy. Bringing molecules together costs a gas's entropy here, so a barrier from the separate reactants probably grows too fast with temperature, by roughly 15 kJ/mol in 100 K, and these rates give no reliable activation energy."}, "known_errors": "These calculations missed their check against measurements, in every method. On 31 measured rates of molecules in water, ωB97M-V's barriers are 13 kJ/mol (17%) off on average, which is over a hundredfold in rate. It orders 49 of 53 clearly different pairs of molecules' rates rightly, but its differences are about as far off as the measured ones are large. Against 19 etch rates of Si, Ge and their compounds, each taken as one site's barrier, it's 27 kJ/mol (30%) off, and orders only 16 of 21 clear pairs rightly, so it doesn't predict selectivities. Its 22 activation energies are 30 kJ/mol (51%) too low on average. No molecule tested an oxidation, fluoride's attack on Si, or any bond of Si or Ge but Si–O, and nothing tested HfO₂, ZrO₂, a low-k film or any III–V compound but AlN. For metals, ωB97M-V's barriers are 15 kJ/mol (29%) too low on average for eight exchanges on dissolved Al and Ga. Against nine etch rates of metals' oxides they are 44 (54%) too low, and order only 8 of 14 clear pairs rightly. In our own tests, three new searches in place of the one, with an earlier and less thorough way of following them up, moved 102 barriers by 4 kJ/mol (6%) on average, 13 of them by over 10, and by at most 26. Converging and vibrating the structures again in a triple-zeta basis on every atom moved 21 smaller cases' barriers by 1.2 kJ/mol (1.4%) on average, and by at most 4. The forces leave out the grid's response. Adding it, on a finer grid, moved 34 structures' free energies by 0.3 kJ/mol on average (0.4% of a typical barrier), and by at most 3.", "separate_reactants": {"about": "The zero of every level is the cluster alone at 1 mol/L, and the etchant together with its waters at 1 mol/L, each in the continuum. Its metal has taken up no more water there, so the other levels include any that it then binds.", "cluster": {"centre": "Ti6", "centre's_charge": 1.73, "centre's_neighbours": [{"atoms": "Ti6–O5", "group": "O(Si), which leaves", "length_ang": 1.76, "bond_order": 1.07, "charge": -0.83, "hydrogen_bonds_accepted": 0}, {"atoms": "Ti6–F7", "group": "F", "length_ang": 1.775, "bond_order": 0.85, "charge": -0.47, "hydrogen_bonds_accepted": 0, "angle_from_the_leaving_atom": 109}, {"atoms": "Ti6–F8", "group": "F", "length_ang": 1.775, "bond_order": 0.85, "charge": -0.47, "hydrogen_bonds_accepted": 0, "angle_from_the_leaving_atom": 109}, {"atoms": "Ti6–F9", "group": "F", "length_ang": 1.776, "bond_order": 0.85, "charge": -0.47, "hydrogen_bonds_accepted": 0, "angle_from_the_leaving_atom": 109}], "highest_filled_eV": -11.649, "lowest_empty_eV": -0.108}, "etchant_with_its_waters": {"molecules": "F⁻ + 3 H₂O", "highest_filled_eV": -11.043, "imaginary_modes_counted_as_real_per_cm": ["44i"]}}, "mechanism": "binding first: the metal takes a new group, beside its waters or in place of one, and the bond breaks afterwards", "lowest_path_found": [{"point": "the reactants' complex", "molecules": "SiTiH₇O₆F₃ + F⁻ + H₂O", "free_energy_at_25_C_kJ_per_mol": {"ωB97M-V": -57.0, "PBE0-D3(BJ)": -48.6, "r²SCAN-D4": -65.9, "LC-ωPBE-D3(BJ)": -43.3, "ωB97M-V in C-PCM": -79.9}, "energy_without_thermal_terms_by_ωB97M-V_kJ_per_mol": -146.2, "centre": "Ti6", "centre's_charge": 1.6, "centre's_neighbours": [{"atoms": "Ti6–O5", "group": "O(Si), which leaves", "length_ang": 1.829, "bond_order": 0.91, "charge": -0.89, "hydrogen_bonds_accepted": 0}, {"atoms": "Ti6–F7", "group": "F", "length_ang": 1.869, "bond_order": 0.65, "charge": -0.58, "hydrogen_bonds_accepted": 0, "angle_from_the_leaving_atom": 163}, {"atoms": "Ti6–F8", "group": "F", "length_ang": 1.826, "bond_order": 0.76, "charge": -0.52, "hydrogen_bonds_accepted": 0, "angle_from_the_leaving_atom": 98}, {"atoms": "Ti6–F9", "group": "F", "length_ang": 1.822, "bond_order": 0.77, "charge": -0.52, "hydrogen_bonds_accepted": 0, "angle_from_the_leaving_atom": 98}, {"atoms": "Ti6–O11", "group": "OH₂", "length_ang": 2.167, "bond_order": 0.32, "charge": -0.73, "hydrogen_bonds_accepted": 0, "angle_from_the_leaving_atom": 86}, {"atoms": "Ti6–O12", "group": "OH₂", "length_ang": 2.125, "bond_order": 0.35, "charge": -0.73, "hydrogen_bonds_accepted": 0, "angle_from_the_leaving_atom": 86}]}, {"point": "saddle 1", "what": "Between the two ends of its descents, Ti6–F10 forms, H21 moves from F10 to O13 and H22 moves from O13 to O5.", "unstable_mode_per_cm": "143i", "that_mode_mostly_changes": ["O13–H21", "F10–H21", "Ti6–F10", "O5–H22"], "free_energy_at_25_C_kJ_per_mol": {"ωB97M-V": -18.6, "PBE0-D3(BJ)": -10.5, "r²SCAN-D4": -29.7, "LC-ωPBE-D3(BJ)": -3.7, "ωB97M-V in C-PCM": -36.4}, "energy_without_thermal_terms_by_ωB97M-V_kJ_per_mol": -95.6, "centre": "Ti6", "centre's_charge": 1.59, "centre's_neighbours": [{"atoms": "Ti6–O5", "group": "O(Si), which leaves", "length_ang": 1.98, "bond_order": 0.56, "charge": -0.99, "hydrogen_bonds_accepted": 1}, {"atoms": "Ti6–F7", "group": "F", "length_ang": 1.853, "bond_order": 0.7, "charge": -0.56, "hydrogen_bonds_accepted": 0, "angle_from_the_leaving_atom": 172}, {"atoms": "Ti6–F8", "group": "F", "length_ang": 1.906, "bond_order": 0.56, "charge": -0.58, "hydrogen_bonds_accepted": 1, "angle_from_the_leaving_atom": 89}, {"atoms": "Ti6–F9", "group": "F", "length_ang": 1.859, "bond_order": 0.67, "charge": -0.57, "hydrogen_bonds_accepted": 0, "angle_from_the_leaving_atom": 90}, {"atoms": "Ti6–F10", "group": "F", "length_ang": 2.23, "bond_order": 0.22, "charge": -0.57, "hydrogen_bonds_accepted": 1, "angle_from_the_leaving_atom": 86}, {"atoms": "Ti6–O12", "group": "OH", "length_ang": 1.813, "bond_order": 1.04, "charge": -0.77, "hydrogen_bonds_accepted": 0, "angle_from_the_leaving_atom": 93}], "other_changing_bonds": [{"atoms": "O5–H22", "length_ang": 1.694, "bond_order": 0.11}, {"atoms": "F10–H21", "length_ang": 1.135, "bond_order": 0.41}, {"atoms": "O13–H21", "length_ang": 1.215, "bond_order": 0.41}]}, {"point": "intermediate 1", "what": "an intermediate with the bond whole, and a new group other than water on the metal", "molecules": "SiTiH₅O₅F₄⁻ + 2 H₂O", "free_energy_at_25_C_kJ_per_mol": {"ωB97M-V": -59.9, "PBE0-D3(BJ)": -46.8, "r²SCAN-D4": -65.1, "LC-ωPBE-D3(BJ)": -42.9, "ωB97M-V in C-PCM": -79.3}, "energy_without_thermal_terms_by_ωB97M-V_kJ_per_mol": -138.5, "centre": "Ti6", "centre's_charge": 1.61, "centre's_neighbours": [{"atoms": "Ti6–O5", "group": "OH(Si), which leaves", "length_ang": 2.411, "bond_order": 0.18, "charge": -0.89, "hydrogen_bonds_accepted": 0}, {"atoms": "Ti6–F7", "group": "F", "length_ang": 1.875, "bond_order": 0.62, "charge": -0.56, "hydrogen_bonds_accepted": 1, "angle_from_the_leaving_atom": 81}, {"atoms": "Ti6–F8", "group": "F", "length_ang": 1.892, "bond_order": 0.58, "charge": -0.56, "hydrogen_bonds_accepted": 1, "angle_from_the_leaving_atom": 81}, {"atoms": "Ti6–F9", "group": "F", "length_ang": 1.841, "bond_order": 0.71, "charge": -0.55, "hydrogen_bonds_accepted": 0, "angle_from_the_leaving_atom": 83}, {"atoms": "Ti6–F10", "group": "F", "length_ang": 1.882, "bond_order": 0.61, "charge": -0.56, "hydrogen_bonds_accepted": 1, "angle_from_the_leaving_atom": 83}, {"atoms": "Ti6–O12", "group": "OH", "length_ang": 1.809, "bond_order": 1.05, "charge": -0.74, "hydrogen_bonds_accepted": 0, "angle_from_the_leaving_atom": 179}], "imaginary_modes_counted_as_real_per_cm": ["42i"]}, {"point": "saddle 2", "what": "Between the two ends of its descents, Ti6–O5 breaks.", "unstable_mode_per_cm": "30i", "that_mode_mostly_changes": ["O5–Ti6"], "free_energy_at_25_C_kJ_per_mol": {"ωB97M-V": -42.7, "PBE0-D3(BJ)": -35.5, "r²SCAN-D4": -49.0, "LC-ωPBE-D3(BJ)": -30.1, "ωB97M-V in C-PCM": -57.3}, "energy_without_thermal_terms_by_ωB97M-V_kJ_per_mol": -117.6, "centre": "Ti6", "centre's_charge": 1.63, "centre's_neighbours": [{"atoms": "Ti6–O5", "group": "OH(Si), which leaves", "length_ang": 3.626, "bond_order": 0, "charge": -0.94, "hydrogen_bonds_accepted": 0}, {"atoms": "Ti6–F7", "group": "F", "length_ang": 1.885, "bond_order": 0.6, "charge": -0.56, "hydrogen_bonds_accepted": 1, "angle_from_the_leaving_atom": 72}, {"atoms": "Ti6–F8", "group": "F", "length_ang": 1.84, "bond_order": 0.71, "charge": -0.56, "hydrogen_bonds_accepted": 0, "angle_from_the_leaving_atom": 83}, {"atoms": "Ti6–F9", "group": "F", "length_ang": 1.874, "bond_order": 0.61, "charge": -0.56, "hydrogen_bonds_accepted": 1, "angle_from_the_leaving_atom": 79}, {"atoms": "Ti6–F10", "group": "F", "length_ang": 1.875, "bond_order": 0.61, "charge": -0.56, "hydrogen_bonds_accepted": 1, "angle_from_the_leaving_atom": 67}, {"atoms": "Ti6–O11", "group": "OH", "length_ang": 1.761, "bond_order": 1.19, "charge": -0.72, "hydrogen_bonds_accepted": 0, "angle_from_the_leaving_atom": 171}], "other_imaginary_modes_counted_as_real_per_cm": ["75i"]}, {"point": "the products' complex", "molecules": "TiH₃O₂F₄⁻ + SiH₄O₄ + H₂O", "free_energy_at_25_C_kJ_per_mol": {"ωB97M-V": -64.7, "PBE0-D3(BJ)": -51.0, "r²SCAN-D4": -68.6, "LC-ωPBE-D3(BJ)": -47.6, "ωB97M-V in C-PCM": -83.0}, "energy_without_thermal_terms_by_ωB97M-V_kJ_per_mol": -142.4, "centre": "Ti6", "centre's_charge": 1.61, "centre's_neighbours": [{"atoms": "Ti6–O5", "group": "OH(Si), which leaves", "length_ang": 4.213, "bond_order": 0, "charge": -0.89, "hydrogen_bonds_accepted": 1}, {"atoms": "Ti6–F7", "group": "F", "length_ang": 1.901, "bond_order": 0.56, "charge": -0.57, "hydrogen_bonds_accepted": 1}, {"atoms": "Ti6–F8", "group": "F", "length_ang": 1.853, "bond_order": 0.68, "charge": -0.57, "hydrogen_bonds_accepted": 0}, {"atoms": "Ti6–F9", "group": "F", "length_ang": 1.891, "bond_order": 0.59, "charge": -0.57, "hydrogen_bonds_accepted": 1}, {"atoms": "Ti6–F10", "group": "F", "length_ang": 1.847, "bond_order": 0.7, "charge": -0.56, "hydrogen_bonds_accepted": 0}, {"atoms": "Ti6–O11", "group": "OH₂", "length_ang": 2.295, "bond_order": 0.23, "charge": -0.74, "hydrogen_bonds_accepted": 0}, {"atoms": "Ti6–O12", "group": "OH", "length_ang": 1.826, "bond_order": 1.0, "charge": -0.77, "hydrogen_bonds_accepted": 0}]}], "barrier": {"at_25_C_kJ_per_mol": {"ωB97M-V": 38.4, "PBE0-D3(BJ)": 38.1, "r²SCAN-D4": 36.2, "LC-ωPBE-D3(BJ)": 39.6, "ωB97M-V in C-PCM": 43.5}, "range_over_the_methods_kJ_per_mol": 7.3, "that_range_as_percent_of_ωB97M-V's_barrier": 19, "by_ωB97M-V_it_runs": "from the reactants' complex to saddle 1", "its_parts_by_ωB97M-V_kJ_per_mol": {"energy_in_a_vacuum": 84.1, "the_continuum": -33.6, "zero_point_energy": -11.7, "thermal_enthalpy": -0.4, "minus_T_times_entropy": -0.1}, "the_same_rise_by_the_structures'_B3LYP-D4_kJ_per_mol": 40.4, "the_same_rise_in_repeats_kJ_per_mol": {"ωB97M-V/def2-QZVPPD": 38.9, "ωB97M-V by Psi4": 38.5}}, "rates": [{"celsius": 25, "barrier_by_ωB97M-V_kJ_per_mol": 38.4, "log10_of_the_rate_per_second_with_1_mol_per_L_of_etchant": {"ωB97M-V": 6.1, "PBE0-D3(BJ)": 6.1, "r²SCAN-D4": 6.4, "LC-ωPBE-D3(BJ)": 5.9, "ωB97M-V in C-PCM": 5.2}}, {"celsius": 80, "barrier_by_ωB97M-V_kJ_per_mol": 38.5, "log10_of_the_rate_per_second_with_1_mol_per_L_of_etchant": {"ωB97M-V": 7.2, "PBE0-D3(BJ)": 7.2, "r²SCAN-D4": 7.5, "LC-ωPBE-D3(BJ)": 7.0, "ωB97M-V in C-PCM": 6.4}}], "another_path": {"mechanism": "binding first: the metal takes a new group, beside its waters or in place of one, and the bond breaks afterwards", "points": ["the reactants' complex", {"point": "saddle 3", "what": "Between the two ends of its descents, Ti6–F10 forms.", "unstable_mode_per_cm": "77i", "that_mode_mostly_changes": ["Ti6–F10"], "free_energy_at_25_C_kJ_per_mol": {"ωB97M-V": -10.5, "PBE0-D3(BJ)": -3.7, "r²SCAN-D4": -18.6, "LC-ωPBE-D3(BJ)": 3.4, "ωB97M-V in C-PCM": -29.2}, "energy_without_thermal_terms_by_ωB97M-V_kJ_per_mol": -90.3, "centre": "Ti6", "centre's_charge": 1.6, "centre's_neighbours": [{"atoms": "Ti6–O5", "group": "O(Si), which leaves", "length_ang": 1.941, "bond_order": 0.62, "charge": -0.97, "hydrogen_bonds_accepted": 1}, {"atoms": "Ti6–F7", "group": "F", "length_ang": 1.857, "bond_order": 0.69, "charge": -0.56, "hydrogen_bonds_accepted": 0, "angle_from_the_leaving_atom": 169}, {"atoms": "Ti6–F8", "group": "F", "length_ang": 1.882, "bond_order": 0.59, "charge": -0.56, "hydrogen_bonds_accepted": 1, "angle_from_the_leaving_atom": 87}, {"atoms": "Ti6–F9", "group": "F", "length_ang": 1.843, "bond_order": 0.69, "charge": -0.56, "hydrogen_bonds_accepted": 0, "angle_from_the_leaving_atom": 90}, {"atoms": "Ti6–F10", "group": "FH", "length_ang": 2.829, "bond_order": 0.06, "charge": -0.56, "hydrogen_bonds_accepted": 0, "angle_from_the_leaving_atom": 89}, {"atoms": "Ti6–O12", "group": "OH", "length_ang": 1.798, "bond_order": 1.08, "charge": -0.75, "hydrogen_bonds_accepted": 0, "angle_from_the_leaving_atom": 95}]}, {"point": "intermediate 2", "what": "an intermediate with the bond whole, and a new group other than water on the metal", "molecules": "SiTiH₅O₅F₄⁻ + 2 H₂O", "free_energy_at_25_C_kJ_per_mol": {"ωB97M-V": -22.3, "PBE0-D3(BJ)": -14.5, "r²SCAN-D4": -30.7, "LC-ωPBE-D3(BJ)": -6.9, "ωB97M-V in C-PCM": -40.8}, "energy_without_thermal_terms_by_ωB97M-V_kJ_per_mol": -97.5, "centre": "Ti6", "centre's_charge": 1.58, "centre's_neighbours": [{"atoms": "Ti6–O5", "group": "O(Si), which leaves", "length_ang": 1.878, "bond_order": 0.77, "charge": -0.94, "hydrogen_bonds_accepted": 0}, {"atoms": "Ti6–F7", "group": "FH", "length_ang": 2.49, "bond_order": 0.12, "charge": -0.55, "hydrogen_bonds_accepted": 0, "angle_from_the_leaving_atom": 84}, {"atoms": "Ti6–F8", "group": "F", "length_ang": 1.858, "bond_order": 0.67, "charge": -0.57, "hydrogen_bonds_accepted": 0, "angle_from_the_leaving_atom": 91}, {"atoms": "Ti6–F9", "group": "F", "length_ang": 1.908, "bond_order": 0.56, "charge": -0.58, "hydrogen_bonds_accepted": 1, "angle_from_the_leaving_atom": 89}, {"atoms": "Ti6–F10", "group": "F", "length_ang": 1.868, "bond_order": 0.66, "charge": -0.58, "hydrogen_bonds_accepted": 0, "angle_from_the_leaving_atom": 165}, {"atoms": "Ti6–O12", "group": "OH", "length_ang": 1.821, "bond_order": 1.01, "charge": -0.77, "hydrogen_bonds_accepted": 0, "angle_from_the_leaving_atom": 99}]}, {"point": "saddle 4", "what": "Between the two ends of its descents, H21 moves from F7 to O13.", "unstable_mode_per_cm": "156i", "that_mode_mostly_changes": ["O13–H21", "F7–H21", "Ti6–F7"], "free_energy_at_25_C_kJ_per_mol": {"ωB97M-V": -26.9, "PBE0-D3(BJ)": -18.3, "r²SCAN-D4": -37.6, "LC-ωPBE-D3(BJ)": -10.7, "ωB97M-V in C-PCM": -41.9}, "energy_without_thermal_terms_by_ωB97M-V_kJ_per_mol": -103.1, "note": "By ωB97M-V, with the thermal terms, it lies under a neighbouring minimum, and so is no barrier from that side.", "centre": "Ti6", "centre's_charge": 1.58, "centre's_neighbours": [{"atoms": "Ti6–O5", "group": "O(Si), which leaves", "length_ang": 1.884, "bond_order": 0.74, "charge": -0.94, "hydrogen_bonds_accepted": 0}, {"atoms": "Ti6–F7", "group": "F", "length_ang": 2.199, "bond_order": 0.23, "charge": -0.56, "hydrogen_bonds_accepted": 1, "angle_from_the_leaving_atom": 87}, {"atoms": "Ti6–F8", "group": "F", "length_ang": 1.867, "bond_order": 0.66, "charge": -0.58, "hydrogen_bonds_accepted": 0, "angle_from_the_leaving_atom": 92}, {"atoms": "Ti6–F9", "group": "F", "length_ang": 1.922, "bond_order": 0.54, "charge": -0.59, "hydrogen_bonds_accepted": 1, "angle_from_the_leaving_atom": 90}, {"atoms": "Ti6–F10", "group": "F", "length_ang": 1.872, "bond_order": 0.65, "charge": -0.58, "hydrogen_bonds_accepted": 0, "angle_from_the_leaving_atom": 171}, {"atoms": "Ti6–O12", "group": "OH", "length_ang": 1.843, "bond_order": 0.95, "charge": -0.79, "hydrogen_bonds_accepted": 0, "angle_from_the_leaving_atom": 96}], "other_changing_bonds": [{"atoms": "F7–H21", "length_ang": 1.144, "bond_order": 0.4}, {"atoms": "O13–H21", "length_ang": 1.204, "bond_order": 0.42}]}, {"point": "intermediate 3", "what": "an intermediate with the bond whole, and a new group other than water on the metal", "molecules": "SiTiH₅O₅F₄⁻ + 2 H₂O", "free_energy_at_25_C_kJ_per_mol": {"ωB97M-V": -76.6, "PBE0-D3(BJ)": -64.0, "r²SCAN-D4": -80.9, "LC-ωPBE-D3(BJ)": -58.9, "ωB97M-V in C-PCM": -98.7}, "energy_without_thermal_terms_by_ωB97M-V_kJ_per_mol": -165.1, "centre": "Ti6", "centre's_charge": 1.61, "centre's_neighbours": [{"atoms": "Ti6–O5", "group": "O(Si), which leaves", "length_ang": 1.854, "bond_order": 0.83, "charge": -0.92, "hydrogen_bonds_accepted": 0}, {"atoms": "Ti6–F7", "group": "F", "length_ang": 1.878, "bond_order": 0.63, "charge": -0.59, "hydrogen_bonds_accepted": 0, "angle_from_the_leaving_atom": 166}, {"atoms": "Ti6–F8", "group": "F", "length_ang": 1.828, "bond_order": 0.75, "charge": -0.53, "hydrogen_bonds_accepted": 0, "angle_from_the_leaving_atom": 98}, {"atoms": "Ti6–F9", "group": "F", "length_ang": 1.858, "bond_order": 0.68, "charge": -0.57, "hydrogen_bonds_accepted": 0, "angle_from_the_leaving_atom": 93}, {"atoms": "Ti6–F10", "group": "F", "length_ang": 1.915, "bond_order": 0.55, "charge": -0.58, "hydrogen_bonds_accepted": 1, "angle_from_the_leaving_atom": 91}, {"atoms": "Ti6–O11", "group": "OH₂", "length_ang": 2.194, "bond_order": 0.29, "charge": -0.73, "hydrogen_bonds_accepted": 0, "angle_from_the_leaving_atom": 85}]}, {"point": "saddle 5", "what": "Between the two ends of its descents, H18 moves from O11 to O5, H19 moves from O12 to O13 and H21 moves from O13 to O11.", "unstable_mode_per_cm": "557i", "that_mode_mostly_changes": ["O13–H21", "O11–H21"], "free_energy_at_25_C_kJ_per_mol": {"ωB97M-V": -40.1, "PBE0-D3(BJ)": -33.7, "r²SCAN-D4": -56.7, "LC-ωPBE-D3(BJ)": -27.2, "ωB97M-V in C-PCM": -53.6}, "energy_without_thermal_terms_by_ωB97M-V_kJ_per_mol": -114.6, "centre": "Ti6", "centre's_charge": 1.62, "centre's_neighbours": [{"atoms": "Ti6–O5", "group": "O(Si), which leaves", "length_ang": 2.012, "bond_order": 0.51, "charge": -0.98, "hydrogen_bonds_accepted": 1}, {"atoms": "Ti6–F7", "group": "F", "length_ang": 1.924, "bond_order": 0.55, "charge": -0.59, "hydrogen_bonds_accepted": 1, "angle_from_the_leaving_atom": 85}, {"atoms": "Ti6–F8", "group": "F", "length_ang": 1.849, "bond_order": 0.7, "charge": -0.56, "hydrogen_bonds_accepted": 0, "angle_from_the_leaving_atom": 90}, {"atoms": "Ti6–F9", "group": "F", "length_ang": 1.903, "bond_order": 0.58, "charge": -0.59, "hydrogen_bonds_accepted": 1, "angle_from_the_leaving_atom": 87}, {"atoms": "Ti6–F10", "group": "F", "length_ang": 1.862, "bond_order": 0.68, "charge": -0.57, "hydrogen_bonds_accepted": 0, "angle_from_the_leaving_atom": 173}, {"atoms": "Ti6–O12", "group": "OH", "length_ang": 1.933, "bond_order": 0.69, "charge": -0.81, "hydrogen_bonds_accepted": 1, "angle_from_the_leaving_atom": 93}], "other_changing_bonds": [{"atoms": "O5–H18", "length_ang": 1.52, "bond_order": 0.18}, {"atoms": "O11–H18", "length_ang": 1.032, "bond_order": 0.65}, {"atoms": "O11–H21", "length_ang": 1.177, "bond_order": 0.45}, {"atoms": "O12–H19", "length_ang": 1.52, "bond_order": 0.19}, {"atoms": "O13–H19", "length_ang": 1.031, "bond_order": 0.65}, {"atoms": "O13–H21", "length_ang": 1.242, "bond_order": 0.39}], "other_imaginary_modes_counted_as_real_per_cm": ["2i"]}, "intermediate 1", "saddle 2", "the products' complex"], "barrier_at_25_C_kJ_per_mol": {"ωB97M-V": 46.5, "PBE0-D3(BJ)": 44.8, "r²SCAN-D4": 47.3, "LC-ωPBE-D3(BJ)": 46.7, "ωB97M-V in C-PCM": 50.7}}, "net_reaction": {"about": "That bond's reaction with the neutral reagent, between separate molecules in the continuum with no explicit water, each at 1 mol/L but for water, which is pure. Against eight measured equilibria, ωB97M-V's net reactions are 28 kJ/mol (109%) too favourable for the four in which HF replaces a borate's OH, and 6 (47%) off on average for the rest. Against the NBS tables (Wagman et al., J. Phys. Chem. Ref. Data 11, Suppl. 2, 1982), ωB97M-V in SMD hydrates a lone HF 14 kJ/mol (43%) too weakly, and a water 4 kJ/mol (16%) too strongly, which by itself makes the side with HF too high.", "smiles": "F + O[Si](O)(O)[O][Ti]([F])([F])[F] >> O[Si](O)(O)O + [F][Ti]([F])([F])[F]", "free_energy_at_25_C_kJ_per_mol": {"ωB97M-V": -27.1, "PBE0-D3(BJ)": -24.3, "r²SCAN-D4": -30.7, "LC-ωPBE-D3(BJ)": -28.6, "CCSD(T)": -21.6, "ωB97M-V in C-PCM": -19.6}, "energy_without_thermal_terms_by_ωB97M-V_kJ_per_mol": -17.3}, "other_saddles_or_held_points": {"about": "These are the structures' own B3LYP-D4 energies, with no thermal terms, above the reactants' complex. None is on the paths above.", "list": [{"between": ["the reactants' complex", "intermediate 3"], "is_a_saddle": true, "energy_kJ_per_mol": 41.6, "changing_bonds_ang": ["Ti–F 3.08"]}]}, "starts_in_the_search": 10712, "doubts": ["Some of these results are doubtful; see the notes after them."], "series": ["MF₃–OSi(OH)₃, in which what changes is the element M", "TiF₃–OSi(OH)₃ with each etchant"], "structures_ang": {"the separate cluster": ["O -1.096 0.666 -1.895", "Si -1.030 0.246 -0.325", "O -1.515 1.604 0.430", "O -1.903 -1.079 0.053", "O 0.498 -0.165 0.115", "Ti 2.173 -0.398 0.604", "F 3.035 -1.294 -0.663", "F 2.939 1.186 0.841", "F 2.221 -1.313 2.125", "H -0.870 0.013 -2.575", "H -1.592 1.612 1.396", "H -2.860 -1.077 -0.107"], "the reactants' complex": ["O 0.591 -2.540 0.162", "Si 1.598 -1.291 -0.147", "O 2.236 -0.638 1.214", "O 2.910 -1.841 -0.956", "O 0.795 -0.149 -0.990", "Ti -0.328 1.140 -1.638", "F -1.706 2.390 -1.816", "F 0.949 2.322 -2.193", "F -0.618 0.413 -3.283", "F -1.546 -1.482 1.158", "O -0.189 2.045 0.326", "O -1.912 -0.024 -0.832", "O -0.115 0.305 2.328", "H -0.286 -2.259 0.551", "H 1.557 -0.246 1.808", "H 2.778 -2.272 -1.814", "H -0.178 1.444 1.127", "H -0.864 2.721 0.495", "H -2.755 0.444 -0.728", "H -0.747 -0.406 2.016", "H -1.789 -0.625 -0.014", "H -0.379 0.550 3.227"], "saddle 1": ["O 0.334 2.434 0.586", "Si 0.883 1.337 -0.484", "O 2.411 0.813 -0.111", "O 0.885 2.168 -1.902", "O -0.004 -0.011 -0.551", "Ti 0.023 -1.859 0.159", "F -0.219 -3.584 0.791", "F -0.772 -1.206 1.763", "F 0.254 -2.503 -1.570", "F -2.120 -1.964 -0.450", "O -0.722 1.272 2.765", "O 1.758 -1.733 0.668", "O -2.334 -0.040 -1.754", "H -0.039 2.068 1.434", "H 3.084 1.450 0.167", "H 1.273 1.737 -2.679", "H -0.132 1.271 3.535", "H -0.753 0.333 2.464", "H -2.302 -0.224 -2.708", "H 2.238 -0.893 0.485", "H -2.340 -1.083 -1.131", "H -1.405 0.218 -1.477"], "intermediate 1": ["O -2.843 0.086 1.808", "Si -1.245 -0.130 1.529", "O -0.781 -1.637 1.949", "O -0.558 1.045 2.418", "O -0.858 0.020 -0.070", "Ti 0.729 -1.084 -1.510", "F 0.549 0.530 -2.447", "F 0.553 -2.424 -0.185", "F -0.790 -1.726 -2.329", "F 1.988 -0.248 -0.388", "O -1.279 2.254 -1.433", "O 1.948 -1.898 -2.570", "O 2.020 1.399 1.753", "H -3.461 -0.569 1.451", "H -0.253 -2.106 1.264", "H 0.409 1.211 2.249", "H -0.924 3.045 -1.000", "H -0.560 1.939 -2.019", "H 2.645 1.040 2.401", "H 1.709 -2.442 -3.339", "H -1.087 0.892 -0.505", "H 2.090 0.803 0.973"], "saddle 2": ["O -0.764 2.479 -1.632", "Si -0.885 2.704 -0.012", "O 0.563 2.829 0.741", "O -1.564 4.173 0.242", "O -1.754 1.455 0.579", "Ti 0.654 -1.125 -0.253", "F 1.618 0.386 0.331", "F -0.859 -2.117 -0.583", "F 0.371 -1.469 1.567", "F 0.174 -0.077 -1.731", "O 1.956 -2.188 -0.783", "O -1.104 0.363 2.944", "O 1.723 -4.492 -2.027", "H -0.465 1.578 -1.878", "H 1.101 2.009 0.699", "H -2.450 4.341 -0.109", "H -0.516 -0.329 2.572", "H -1.550 1.118 1.492", "H 1.186 -5.118 -1.514", "H 1.853 -3.075 -1.254", "H -0.520 0.934 3.467", "H 1.235 -4.377 -2.859"], "the products' complex": ["O -2.493 0.569 3.167", "Si -1.306 0.404 2.055", "O -1.237 -1.146 1.564", "O 0.017 0.947 2.823", "O -1.610 1.276 0.681", "Ti 0.821 -0.720 -2.122", "F 0.353 -1.573 -0.489", "F 0.749 0.390 -3.605", "F 1.466 0.725 -1.085", "F -0.080 -2.045 -3.040", "O -1.258 0.194 -1.792", "O 2.483 -1.443 -2.342", "O 2.302 0.667 1.470", "H -3.400 0.340 2.916", "H -0.662 -1.356 0.789", "H 0.892 0.852 2.350", "H -1.464 0.869 -2.456", "H -1.398 0.627 -0.914", "H 2.034 0.659 0.522", "H 2.629 -2.269 -2.832", "H -1.524 2.242 0.711", "H 2.686 -0.209 1.628"], "saddle 3": ["O -0.497 2.367 -0.199", "Si 0.889 1.522 -0.371", "O 1.929 1.697 0.899", "O 1.684 2.118 -1.677", "O 0.582 -0.063 -0.434", "Ti 0.890 -1.675 0.604", "F 0.897 -3.338 1.431", "F -0.771 -1.358 1.429", "F 1.793 -2.405 -0.827", "F -1.072 -2.983 -0.959", "O -2.336 0.818 1.026", "O 2.122 -0.925 1.677", "O -1.610 -0.795 -1.883", "H -1.225 1.885 0.277", "H 2.367 2.542 1.075", "H 1.177 2.304 -2.482", "H -2.636 1.126 1.894", "H -1.811 0.006 1.209", "H -0.848 -0.356 -1.428", "H 2.259 0.048 1.579", "H -1.376 -2.117 -1.372", "H -2.404 -0.418 -1.471"], "intermediate 2": ["O 0.834 0.228 1.747", "Si -0.710 -0.275 1.486", "O -0.912 -1.852 1.907", "O -1.559 0.736 2.463", "O -1.140 -0.166 -0.058", "Ti -1.011 -0.208 -1.931", "F 0.072 2.017 -1.665", "F -2.490 0.906 -2.086", "F 0.818 -0.725 -1.776", "F -0.625 0.155 -3.722", "O 2.559 -1.079 0.203", "O -1.772 -1.836 -2.226", "O 1.212 2.551 0.388", "H 1.539 -0.298 1.272", "H -0.726 -2.108 2.823", "H -2.527 0.695 2.438", "H 1.978 -1.028 -0.592", "H 2.656 -2.025 0.390", "H 1.147 1.752 0.974", "H -2.076 -2.374 -1.477", "H 0.573 2.241 -0.792", "H 2.160 2.691 0.233"], "saddle 4": ["O -0.627 0.005 2.389", "Si 0.150 -1.075 1.423", "O 1.783 -0.816 1.433", "O -0.083 -2.553 2.094", "O -0.316 -0.961 -0.102", "Ti -0.919 -0.584 -1.847", "F -1.592 1.354 -1.055", "F -2.660 -1.103 -1.417", "F 0.693 0.406 -2.184", "F -1.555 0.074 -3.480", "O 2.009 1.527 -0.162", "O -0.353 -2.171 -2.594", "O -0.296 2.321 0.645", "H -0.667 0.918 2.046", "H 2.246 -0.828 2.284", "H -0.992 -2.849 2.255", "H 2.163 0.757 0.425", "H 1.641 1.123 -0.985", "H 0.676 2.132 0.372", "H 0.093 -2.821 -2.028", "H -0.980 1.861 -0.232", "H -0.413 3.282 0.721"], "intermediate 3": ["O 1.122 -2.292 0.117", "Si 1.528 -0.996 -0.805", "O 3.086 -1.176 -1.281", "O 0.707 -0.964 -2.224", "O 1.283 0.364 0.039", "Ti 0.650 1.843 0.959", "F -0.344 3.300 1.606", "F 1.915 1.891 2.277", "F 1.571 3.028 -0.136", "F -0.493 0.735 2.023", "O -0.958 1.866 -0.533", "O -1.865 -0.547 -1.277", "O -1.325 -1.625 1.167", "H 0.258 -2.208 0.586", "H 3.770 -1.225 -0.598", "H -0.263 -0.843 -2.113", "H -1.351 0.997 -0.824", "H -1.703 2.432 -0.277", "H -2.741 -0.640 -1.681", "H -1.872 -2.121 1.794", "H -1.887 -1.047 -0.425", "H -1.090 -0.772 1.607"], "saddle 5": ["O 1.117 0.675 2.947", "Si 1.556 0.043 1.490", "O 2.699 0.955 0.737", "O 2.328 -1.379 1.754", "O 0.235 -0.081 0.557", "Ti -0.986 1.410 -0.021", "F -1.035 1.886 1.842", "F -2.428 0.261 0.114", "F 0.574 2.479 -0.230", "F -2.076 2.883 -0.350", "O -0.454 -2.329 -0.427", "O -0.837 0.932 -1.888", "O -1.205 -1.494 -2.563", "H 0.296 1.205 2.860", "H 2.290 1.689 0.239", "H 1.938 -2.001 2.386", "H 0.333 -2.890 -0.529", "H -0.145 -1.450 0.016", "H -1.097 -0.487 -2.368", "H -0.116 1.345 -2.387", "H -0.836 -1.998 -1.490", "H -2.154 -1.656 -2.690"]}, "notes_on_the_results": {"doubts": ["For saddle 2: the surface is so flat that the vibrations don't confirm it as a saddle."]}, "run_times": ["search by a learned potential (OrbMol-v2) plus a model of solvation, 6 runs (10 to 22 atoms): 88 to 1,596 s each on 16 vCPUs (AMD EPYC, Intel Xeon).", "convergence of saddles, with the descents to their ends, by B3LYP-D4 in C-PCM water, in PySCF, 10 runs (22 atoms): 498 to 1,440 s each on 8 vCPUs (AMD EPYC, Intel Xeon).", "relaxation of the lowest candidates by B3LYP-D4 in C-PCM water, in PySCF, 10 runs (12 to 22 atoms): 82 to 824 s each on 8 vCPUs (AMD EPYC, Intel Xeon).", "vibrations by B3LYP-D4 in C-PCM water, in PySCF, 13 runs (12 to 22 atoms): 211 to 1,087 s each on 16 vCPUs (AMD EPYC, Intel Xeon).", "def2-TZVPD single points in PySCF, in four functionals in SMD water, and in ωB97M-V also in C-PCM and a vacuum, 23 runs (2 to 22 atoms): 11 to 1,530 s each on 4 vCPUs (AMD EPYC, Intel Xeon).", "relaxation of the lowest candidates by B3LYP-D4 in C-PCM water, in PySCF, 4 runs (2 to 10 atoms): 12 to 149 s each on 4 vCPUs (AMD EPYC, Intel Xeon).", "vibrations by B3LYP-D4 in C-PCM water, in PySCF, 4 runs (2 to 10 atoms): 7 to 75 s each on 4 vCPUs (AMD EPYC, Intel Xeon).", "search by a learned potential (OrbMol-v2) plus a model of solvation, 3 runs (2 to 9 atoms): 11 to 208 s each on 4 vCPUs (AMD EPYC).", "ωB97M-V/def2-QZVPPD single point in SMD water, in PySCF, 10 runs (22 atoms): 224 to 334 s each on 16 vCPUs (AMD EPYC, Intel Xeon).", "ωB97M-V/def2-QZVPPD single point in SMD water, in PySCF, 2 runs (10 to 12 atoms): 50 to 231 s each on 4 vCPUs (AMD EPYC)."]}